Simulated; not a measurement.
{"formula": "Sc5Al2Bi2", "space_group": "Cmce", "property": "optical response and colour of a metal", "method": {"name": "r²SCAN", "program": "dft", "known_error": "In our tests on 21 metals, its reflectance near 633 nm missed the measured one by 4 percentage points in the median, but by 19 to 28 in copper, TiN and AuAl₂, and in an earlier test by 38 in VN."}, "notes": ["The spectrum is that of independent particles, without local fields or spin–orbit coupling. The free electrons' damping isn't calculated, but taken as 0.1 eV. The transitions between bands are smeared by 0.1 eV, and their lifetimes, which would smooth peaks and dips, are left out.", "A reflectance is a flat surface's at normal incidence, and the colour is that of its mirror reflection in daylight. They and ε are means over polarisations. The film is free-standing and has that mean ε, and the sunlight is AM1.5G. The sphere is far smaller than the wavelength, and a value for a range is a mean over photon energy. The dip is the lowest clear local minimum from 390 to 750 nm, and its place is only rough.", "The lowest plasmon is taken as the first energy at which ε₁ rises through zero with an ε₂ under 2, or under 5 if that zero is sharp. The strongest peak of energy loss can lie far higher. Over 8 eV ε₁ often grazes zero, so the plasmon can be many eV wide, and another zero could have counted. Its energy hasn't been tested against measurement."], "structure": {"cell": {"a": 14.772, "b": 7.592, "c": 7.591}, "sites": [["Sc", "4a", 0, 0, 0], ["Sc", "16g", 0.1272, 0.1681, 0.3318], ["Al", "8f", 0, 0.1266, 0.6256], ["Bi", "8d", 0.2063, 0, 0]], "relaxed_in": "r²SCAN", "starting_structure": "a calculated one from the Alexandria database"}, "values": {"unscreened_plasma_energy_of_free_electrons_eV": 1.67, "least_unscreened_plasma_energy_over_polarisations_eV": 0.83, "polarisation_of_plasmon_and_onset": "along c", "lowest_plasmon_eV": 14.63, "interband_onset_eV": null, "reflectance_percent": {"450 nm": 39, "550 nm": 39, "633 nm": 43, "650 nm": 44}, "permittivity_at_633_nm": {"ε1": 2.0, "ε2": 12}, "dip_in_reflectance": {"wavelength_nm": 570, "reflectance_percent": 39}, "interband_ε2": {"0.5 eV": 29, "0.75 eV": 39, "1 eV": 38, "1.25 eV": 27, "1.5 eV": 19, "2 eV": 12, "3 eV": 12, "5 eV": 8.2}, "colour_CIELAB": {"L*": 69, "a*": 2, "b*": 1, "C*": 2}, "sunlight_absorbed_by_an_opaque_piece_percent": 51, "daylight_through_a_10_nm_film_percent": 37, "width_of_hyperbolic_range_eV": 0.0, "absorption_of_a_small_sphere_in_water_um2_per_um3": {"400 to 700 nm": 16, "700 to 1350 nm": 6.7}, "mean_interband_ε2_from_800_to_2500_nm": 31}, "ground_state": {"method": "r²SCAN", "program": "dft", "energy_above_hull_meV_per_atom": 0, "magnetic_order": "none"}, "notes_on_the_results": {"notes": ["The free electrons' plasma energy is 1.67 eV (0.8 along a, 2.0 along b and 2.0 along c). The plasmon is given for light polarised along c, where the crystal conducts best. That polarisation's ε₁ first rises through zero at 0.35 eV, but with an ε₂ of 49 that is too damped to count as a plasmon. The lowest zero that is sharp, or has little loss, is the plasmon at 14.63 eV.", "Up to 8 eV, the mean ε₂ of the transitions between bands has a local peak of 42 at 0.9 eV. For light polarised along c, the ε₂ of the transitions between bands is already over 1 at 0.3 eV, the lowest energy that is looked at, so no onset is given. A clear window, in which it stays under 1 just above the plasmon, is looked for only where the plasmon lies under 5 eV.", "At 633 nm, depending on the polarisation, it reflects 44% along a, 44% along b and 41% along c, a contrast of 3 points.", "The absorption of a small sphere of it in water has no strong, clear peak between 0.5 and 5 eV, but rises to 58 μm² per μm³ by 5 eV. The sphere's plasmon needs ε₁ near −3.5 and a small ε₂.", "From 1.02 eV to 1.49 eV, ε₁ is negative for one polarisation and positive for another, and that is the widest of several such stretches. But to count as hyperbolic it has to be larger in size than ε₂ in both, and no such range is 0.05 eV wide. Within that stretch it comes nearest at 1.16 eV, where ε is 5.7 + 32i along a, −2.0 + 34i along b and −5.9 + 31i along c."]}, "run_times": {"this_property": ["r²SCAN single point with independent-particle optics (18 atoms, 128 k-points, 64-point k-mesh for the optics, 261 bands, k·p interpolation between the k-points): 58 s on 16 vCPUs (AMD EPYC)."]}}